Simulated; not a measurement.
{"series": "Fluorite oxides with 2 Na on cation sites and 3 anion vacancies, in a cell of 32 formula units, stress-free", "what_changes": "the host", "about": "These values are gathered from the members' own records, and the series may have further members that aren't given here. A pair of members is compared in the methods that have both. The methods disagree on it if two put it in opposite orders, each by more than any stated margin, and it's otherwise too close to tell if one is within that margin. Signs are counted likewise. A percentage is null where the mean size is within the margin. Agreement between methods doesn't show that they're right.", "quantities": [{"quantity": "the monoclinic (P2₁/c) phase's energy over the polar phase's, in meV per formula unit", "methods_and_checks": ["DFT, from structures that the learned potential PET-MAD proposed. Each semilocal functional has its own relaxations, and any other method is a single point on those of r²SCAN+rVV10. The nearest checks against measurements follow, for r²SCAN+rVV10. The tetragonal phase's energy over the monoclinic's at 0 K, against the heats of that change in hot HfO2 and ZrO2: 28% too high on 2 values (mark 30%); the change is 98% off. This missed our marks. Whether the dopants with which one lab found a high remanent polarisation (Y, La, Sr, Ba, Nd, Sm and Er) favour polar over monoclinic HfO2, at 6.25%, more than those with a low one (Al, Ga, In, Mg, Co and Ni): 42 of 42 pairs go the right way. This met our marks. The order within either group wasn't tested. Which way HfO2's phases move with more Y, Sr, Ba, Mg or Ce, against experiment: 5 of 6 go the right way. This met our marks. The wrong one is Mg's."], "members": [{"member": "Hf0.5Zr0.5O2", "note": "The polar phase isn't kept in LDA.", "r²SCAN+rVV10": -39.7, "r²SCAN": -55.6, "PBEsol": -53.8, "HSE06": -67.2}, {"member": "HfO2", "r²SCAN+rVV10": -33.4, "r²SCAN": -49.5, "PBEsol": -47.5, "LDA": -36.4, "HSE06": -57.5}, {"member": "ZrO2", "r²SCAN+rVV10": -40.1, "r²SCAN": -54.7, "PBEsol": -54.3, "LDA": -44.2, "HSE06": -67.8}], "agreement": {"margin": 2.0, "all methods": {"on_each_member's_sign": {"agree": 3, "disagree": 0}, "on_each_pair's_order": {"agree": 2, "disagree": 0, "too_close_to_tell": 1}}, "r²SCAN against r²SCAN+rVV10": {"on_each_member's_sign": {"agree": 3, "disagree": 0}, "on_each_pair's_order": {"agree": 2, "disagree": 0, "too_close_to_tell": 1}, "mean_difference": -15.5, "mean_absolute_difference_as_percent_of_the_mean_size": 41.2, "mean_absolute_difference_in_changes_between_members_as_percent_of_their_mean_size": 22.4}, "PBEsol against r²SCAN+rVV10": {"on_each_member's_sign": {"agree": 3, "disagree": 0}, "on_each_pair's_order": {"agree": 2, "disagree": 0, "too_close_to_tell": 1}, "mean_difference": -14.1, "mean_absolute_difference_as_percent_of_the_mean_size": 37.5, "mean_absolute_difference_in_changes_between_members_as_percent_of_their_mean_size": 1.5}, "HSE06 against r²SCAN+rVV10": {"on_each_member's_sign": {"agree": 3, "disagree": 0}, "on_each_pair's_order": {"agree": 2, "disagree": 0, "too_close_to_tell": 1}, "mean_difference": -26.4, "mean_absolute_difference_as_percent_of_the_mean_size": 70.1, "mean_absolute_difference_in_changes_between_members_as_percent_of_their_mean_size": 53.7}, "LDA against r²SCAN+rVV10": {"on_each_member's_sign": {"agree": 2, "disagree": 0}, "on_each_pair's_order": {"agree": 1, "disagree": 0}, "mean_difference": -3.55, "mean_absolute_difference_as_percent_of_the_mean_size": 9.7, "mean_absolute_difference_in_changes_between_members_as_percent_of_their_mean_size": 16.4}}}, {"quantity": "the tetragonal (P4₂/nmc) phase's energy over the polar phase's, in meV per formula unit", "methods_and_checks": ["DFT, from structures that the learned potential PET-MAD proposed. Each semilocal functional has its own relaxations, and any other method is a single point on those of r²SCAN+rVV10. The nearest checks against measurements follow, for r²SCAN+rVV10. The tetragonal phase's energy over the monoclinic's at 0 K, against the heats of that change in hot HfO2 and ZrO2: 28% too high on 2 values (mark 30%); the change is 98% off. This missed our marks. Whether the dopants with which one lab found a high remanent polarisation (Y, La, Sr, Ba, Nd, Sm and Er) favour polar over monoclinic HfO2, at 6.25%, more than those with a low one (Al, Ga, In, Mg, Co and Ni): 42 of 42 pairs go the right way. This met our marks. The order within either group wasn't tested. Which way HfO2's phases move with more Y, Sr, Ba, Mg or Ce, against experiment: 5 of 6 go the right way. This met our marks. The wrong one is Mg's."], "members": [{"member": "Hf0.5Zr0.5O2", "note": "The polar phase isn't kept in LDA. Its own record lists a doubt. The cell that is listed as tetragonal is so only on average. It has distorted with the cell's own period, and only 53% of the Hf and Zr that could have eight bonds keep them. An undistorted tetragonal phase would lie higher.", "r²SCAN+rVV10": -52.5, "r²SCAN": -50.7, "PBEsol": -49.8, "HSE06": -48.9}, {"member": "HfO2", "note": "Its own record lists a doubt. The cell that is listed as tetragonal is so only on average. It has distorted with the cell's own period, and only 32% of the Hf and Zr that could have eight bonds keep them. An undistorted tetragonal phase would lie higher.", "r²SCAN+rVV10": -43.6, "r²SCAN": -40.0, "PBEsol": -42.2, "LDA": -48.0, "HSE06": -42.4}, {"member": "ZrO2", "note": "Its own record lists a doubt. Of the Hf and Zr that could have eight bonds in the tetragonal cell, fewer keep them in r²SCAN (69%) than in r²SCAN+rVV10 (96%). So that cell has distorted there, and part of the difference between the functionals is one of structure.", "r²SCAN+rVV10": -54.8, "PBEsol": -51.7, "LDA": -72.6, "HSE06": -47.2}]}, {"quantity": "the polar phase's gap, in eV", "methods_and_checks": ["DFT, from structures that the learned potential PET-MAD proposed. Each semilocal functional has its own relaxations, and any other method is a single point on those of r²SCAN+rVV10. The gap counts a defect's level. The nearest checks against measurements follow. The HSE06 gap, against a film of Hf0.5Zr0.5O2: 6% too high on 1 value (mark 10%). This met our marks."], "members": [{"member": "Hf0.5Zr0.5O2", "note": "The polar phase isn't kept in LDA.", "r²SCAN+rVV10": 4.15, "r²SCAN": 4.19, "PBEsol": 3.68, "HSE06": 5.29}, {"member": "HfO2", "r²SCAN+rVV10": 4.38, "r²SCAN": 4.45, "PBEsol": 3.93, "LDA": 3.91, "HSE06": 5.56}, {"member": "ZrO2", "r²SCAN+rVV10": 4.02, "r²SCAN": 4.07, "PBEsol": 3.59, "LDA": 3.56, "HSE06": 5.15}], "agreement": {"margin": 0.03, "all methods": {"on_each_member's_sign": {"agree": 3, "disagree": 0}, "on_each_pair's_order": {"agree": 3, "disagree": 0}}, "r²SCAN against r²SCAN+rVV10": {"on_each_member's_sign": {"agree": 3, "disagree": 0}, "on_each_pair's_order": {"agree": 3, "disagree": 0}, "mean_difference": 0.0533, "mean_absolute_difference_as_percent_of_the_mean_size": 1.3, "mean_absolute_difference_in_changes_between_members_as_percent_of_their_mean_size": 8.3}, "PBEsol against r²SCAN+rVV10": {"on_each_member's_sign": {"agree": 3, "disagree": 0}, "on_each_pair's_order": {"agree": 3, "disagree": 0}, "mean_difference": -0.45, "mean_absolute_difference_as_percent_of_the_mean_size": 10.8, "mean_absolute_difference_in_changes_between_members_as_percent_of_their_mean_size": 11.1}, "HSE06 against r²SCAN+rVV10": {"on_each_member's_sign": {"agree": 3, "disagree": 0}, "on_each_pair's_order": {"agree": 3, "disagree": 0}, "mean_difference": 1.15, "mean_absolute_difference_as_percent_of_the_mean_size": 27.5, "mean_absolute_difference_in_changes_between_members_as_percent_of_their_mean_size": 13.9}, "LDA against r²SCAN+rVV10": {"on_each_member's_sign": {"agree": 2, "disagree": 0}, "on_each_pair's_order": {"agree": 1, "disagree": 0}, "mean_difference": -0.465, "mean_absolute_difference_as_percent_of_the_mean_size": 11.1, "mean_absolute_difference_in_changes_between_members_as_percent_of_their_mean_size": 2.8}}}]}